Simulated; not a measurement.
{"formula": "MnCu7", "space_group": "Fm-3m", "property": "dilute substitutional solute", "of": {"solute": "Zn"}, "method": {"name": "r²SCAN supercell, relaxed in a fixed cell and corrected for its strain", "program": "dft", "known_error": "In pure non-magnetic metals, plain r²SCAN missed 22 measured heats of solution by 0.13 eV on average and up to 0.5, 32 changes of volume by 0.6 Å³ and up to 3.8, with transition metals' the worst, and 18 bindings with a vacancy by 0.07 eV and up to 0.2, and all three heats at saturation were 0.3 to 0.7 eV too high; no compound was checked; no magnet was checked in this functional."}, "notes": ["One atom of Zn took the place of one of Mn or Cu in an antiferromagnetic supercell of 64 atoms that repeats every 10.2 Å, and the atoms were relaxed in the fixed cell. Each of four unlike sites was calculated.", "No site between the atoms was calculated. Each relaxation kept its starting symmetry, so a lower form with less would have been missed. Zero-point motion and the entropy of vibrations are left out.", "An element's sites are numbered in the order in which the structure lists them.", "The remaining notes are on the crystal's structure and ground state.", "r²SCAN can give a metal moments that are too large, or that the real one lacks, and can choose the wrong order."], "caution": "The crystal's structure or ground state is in some doubt; see the notes after the results.", "structure": {"cell": {"a": 7.248}, "sites": [["Mn", "4a", 0, 0, 0], ["Cu", "4b", 0.5, 0.5, 0.5], ["Cu", "24d", 0, 0.25, 0.25]], "relaxed_in": "r²SCAN", "starting_structure": "an ordered model of a disordered alloy, made by putting other elements into a structure from the Materials Project or the Crystallography Open Database and relaxing it with the learned potential PET-OMat"}, "values": {"replaces": "Mn", "heat_of_solution_from_its_element_eV": -0.6, "chemical_potential_of_the_replaced_atom_for_that_heat_from_its_element_eV": -0.18, "heat_of_solution_at_saturation_eV": -0.3, "change_of_volume_Å3_per_solute_atom": -1.9}, "ground_state": {"method": "r²SCAN", "program": "dft", "energy_above_hull_meV_per_atom": 37, "magnetic_order": "antiferromagnetic"}, "notes_on_the_results": {"notes": ["Its heat of solution on Mn is −0.60 eV, counted from hcp Zn (space group P6_3/mmc), so dissolving it gives off heat. That is for the growth of the host that favours the solute most, with a chemical potential, counted from the element at 0 K, of −0.18 eV for Mn, in equilibrium with elemental Cu. It would be −0.35 eV on Cu1, −0.22 eV on Cu2 and −0.22 eV on Cu2, in the growth that favours each. At saturation the heat on Mn is −0.30 eV, with chemical potentials, counted from the elements at 0 K, of −0.30 eV for Zn and −0.18 eV for Mn, in equilibrium with elemental Cu and solid Cu₃Zn (structure by analogy). That heat depends on how stable solid Cu₃Zn really is, for which only a predicted structure was used. With little or no cost even then, it may dissolve far beyond the dilute limit, or form a compound that isn't listed. The host lies 37 meV per atom above its competing phases, which set the chemical potentials. Its own atoms' are on average that much higher, and one element's may be several times that, which would shift the heats.", "Relaxing moves the nearest atoms: 12 Cu by 0.01 Å inwards on average. By the cell's stress and the host's bulk modulus, each atom of Zn would shrink the crystal by 1.9 Å³, or 16% of a mean atom's volume. The Zn itself has next to no moment. The cell has a net moment of 4.18 μB.", "The remaining notes are on the crystal's structure and ground state.", "In its magnetic order, a distortion strains the crystal by up to 0.5%, which is averaged out in the structure that is given."]}, "run_times": {"this_property": ["Choice of a supercell: 2 s on 16 vCPUs (AMD EPYC).", "r²SCAN single point, 6 runs (spin-polarised): from 27 s (16 atoms, 800 k-points) to 3.6 min (64 atoms, 200 k-points) on 16 vCPUs (AMD EPYC), summing to 11 min.", "r²SCAN single point (64 atoms, 200 k-points, spin-polarised): 7.8 min on 32 vCPUs (AMD EPYC).", "r²SCAN relaxation in a fixed cell, 8 runs (64 atoms, 3×3×3 k-mesh, spin-polarised): from 67 s to 4.3 min (both of those: 4 steps) on 16 vCPUs (AMD EPYC), summing to 16 min.", "Together these used 11 vCPU-hours.", "Its runs, timed or not, include those on the perfect crystal, but not any shared ones behind its elements' energies and its competing phases."]}}